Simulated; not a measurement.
{"formula": "FeSbSe", "space_group": "P2_1/c", "property": "point defect", "of": {"defect": "Se vacancy"}, "method": {"name": "DD-RSH-CAM supercell at one k-point, with the atoms held where r²SCAN left them after a search in PBEsol, and corrected for its size", "program": "VASP 6.6.1, with our DFT code for the band gap and the permittivities, and pydefect 0.10.1 for the correction", "known_error": "Seven anion vacancies' levels were 0.2 eV from measured ones on average."}, "notes": ["Charges from +2 to −2 were calculated, in a supercell of 72 atoms whose images lie 11.5 Å apart. There, at one mean-value k-point, away from Γ, VASP relaxed 15 defect structures with PBEsol, and then, with r²SCAN, the best at each charge that the defect held. A relaxation stops, often at its first step in the second functional, once it is predicted to gain under 4 meV more in the first or 8 meV in the second, and that gain is counted. One that runs out of steps may have up to 50 meV left. The size correction (after Kumagai and Oba) uses a static permittivity of 34 to 36 by axis.", "VASP then ran DD-RSH-CAM on four of the defect's structures and on the perfect cell, with the atoms held. Those are the states that were stable in r²SCAN or might become so, and the hybrid hasn't tested any other charge. The valence-band top is the perfect cell's highest level, moved by r²SCAN's step from its k-point to the true top, and the gap of 0.4 eV is DD-RSH-CAM's by our DFT code. These values leave out spin–orbit coupling, which hardly changes the ground state's gap. DD-RSH-CAM's share of exact exchange falls from 100% at short range to 4% at long range, which is the inverse of the crystal's electronic permittivity, and is half way between at 0.3 Å. Where a band edge is made of d levels whose shell isn't full, DD-RSH-CAM's gap can be far too wide: by 1 to 3 eV in the monoxides from MnO to NiO (Liu et al., 2020, J. Phys.: Condens. Matter 32, 015502). In our tests it is 0.7 eV too wide in TiO₂, whose shell is empty, and in LiCoO₂, whose cobalt has no moment, it is 6.5 eV where HSE06 gives 4.2."], "caution": "Some of these results are doubtful; see the notes after them.", "structure": {"cell": {"a": 6.205, "b": 6.099, "c": 6.211, "beta": 113.35}, "sites": [["Fe", "4e", 0.2096, 0.0089, 0.202], ["Sb", "4e", 0.3569, 0.638, 0.1248], ["Se", "4e", 0.1461, 0.1376, 0.8278]], "relaxed_in": "r²SCAN", "starting_structure": "a calculated one from the Materials Project"}, "values": {"stable_charges": null, "transition_levels": null}, "ground_state": {"method": "r²SCAN", "program": "our DFT code", "energy_above_hull_meV_per_atom": 137, "magnetic_order": "none"}, "notes_on_the_results": {"notes": ["Its levels in DD-RSH-CAM aren't settled, since not every run finished soundly.", "Counting from the valence-band top, the study from r²SCAN's energies, in HSE06's gap of 1.2 eV, has (+1/0) at 0.67 eV; (0/−1) at 0.92 eV. That puts (+1/0) 0.49 eV and (0/−1) 0.24 eV below HSE06's conduction-band bottom. Not all of that study's levels are settled.", "These further numbers aren't settled. DD-RSH-CAM has only a state at a charge of −2, and so no level.", "The remaining notes are on the crystal's structure and ground state.", "Without spin–orbit coupling, a narrow gap in r²SCAN of a compound of Sb, Te, Hg or Tl can be too wide as well as too narrow."]}, "run_times": {"this_property": ["Our DFT code, r²SCAN DFPT permittivity and Born charges with their ground state (12 atoms, 180 k-points, further k-points of its own for the field's response): 64 s on 16 vCPUs (AMD EPYC).", "Our DFT code, RPA@r²SCAN dielectric matrix at one q-point with its ground state (12 atoms, 4 k-points, 900 empty bands, 150 eV screening cutoff): 27 s on 16 vCPUs (AMD EPYC).", "Our DFT code, DD-RSH-CAM single point, 2 runs (12 atoms, 72 k-points): 3.5 to 3.9 min each on 16 vCPUs (AMD EPYC).", "Our DFT code, DD-RSH-CAM's screened stand-in single point with band energies (12 atoms, 72 k-points, bands at 8 k-points): 5.2 min on 16 vCPUs (AMD EPYC).", "Our DFT code, r²SCAN single point (12 atoms, 48 k-points): 12 s on 4 vCPUs (AMD EPYC).", "Our DFT code, HSE06 single point with band energies (12 atoms, 72 k-points, bands at 8 k-points): 4.6 min on 16 vCPUs (AMD EPYC).", "Our DFT code, HSE06 single point (12 atoms, 72 k-points): 1.9 min on 16 vCPUs (AMD EPYC).", "Our DFT code, r²SCAN single point with band energies (12 atoms, 96 k-points, bands at 4 k-points): 15 s on 4 vCPUs (AMD EPYC).", "Our DFT code, r²SCAN DFPT Γ-point phonons, permittivity and Born charges with their ground state (12 atoms, 180 k-points, further k-points of its own for the field's response): 4.6 min on 16 vCPUs (Intel Xeon).", "pydefect, finite-size charge corrections, 16 runs: 2 to 3 s each on 4 vCPUs, summing to 34 s.", "Its runs, timed or not, include those on the perfect crystal, and the semilocal search for the defect's structures."]}}